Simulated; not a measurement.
{"formula": "Mn3SiO4F2", "space_group": "Pnma", "property": "lattice thermal conductivity", "of": {"temperature_K": 300}, "method": {"name": "the phonons' Boltzmann equation with three-phonon, four-phonon and isotope scattering but none by spins, and wave-like tunnelling between branches, on forces from r²SCAN+U", "program": "The DFT code, phono3py 4.13 and FourPhonon 1.3, with our own scripts for the force constants", "known_error": "In our test of r²SCAN near 300 K on 44 crystals that are bonded in three dimensions, it lay typically 13% above single crystals' measured values and 50% above polycrystals', and one in ten was off by a factor of 2. None of those was a metal or a magnet, or held hydrogen."}, "notes": ["The crystal is taken as perfectly ordered, and any mixing of its elements on one kind of site, as in a solid solution, would usually lower the conductivity, and greatly if their masses differ widely.", "The conductivity is a mean over directions, for the perfect lattice as it is at 0 K, whether or not that survives to this temperature.", "The force constants were fitted to the forces in 36 randomly displaced supercells, with Born charges found by perturbation theory with PBEsol+U, on the crystal as relaxed in that, with a U of 3.9 eV on Mn.", "The forces are those of the antiferromagnetic state that was calculated, at 0 K. Heat that the spins carry is left out, and so is their scattering of phonons. That scattering would lower the lattice's part, above all where the spins are disordered. In our test at 300 K, MnF₂, MnO and MnTe, and NiO and Fe₂O₃ with a U, came out at 0.7 to 1.4 times their measured conductivities, but Cr₂O₃ at 3.4 times.", "The strongest bonds set the cubic forces' share, which says little of a loosely held atom.", "The carriers' medians are weighted by the heat that each mode carries, and that of the free path needn't be the product of the other two. These medians follow whichever modes still carry the heat, so more scattering can raise them.", "Branches are counted from the lowest at each wavevector.", "The phonons' mesh has 105 wavevectors, and a listed mode's share of the heat is that of all its equivalent wavevectors together. The modes nearest Γ also stand for the longer waves that the mesh misses, so their shares, and those of the lowest frequencies, depend on the mesh.", "Tunnelling between branches is in the conductivity, and is left out of the shares of the heat and of the medians.", "An element's sites are numbered in the order in which the structure lists them.", "The heat capacity and the diffusivity too are the vibrations' alone.", "Wavevectors q are in the reciprocal axes of the conventional cell.", "The remaining notes are on the crystal's structure and ground state.", "In our tests on oxides of divalent Mn or Ni, the gap in r²SCAN with a U was mostly too narrow, by up to 1.8 eV.", "r²SCAN+U can choose the wrong magnetic order, or give one to a crystal that really has none."], "structure": {"cell": {"a": 10.789, "b": 9.195, "c": 4.87}, "sites": [["Mn", "4c", 0.088, 0.25, 0.0062], ["Mn", "8d", 0.1375, 0.5695, 0.486], ["Si", "4c", 0.2787, 0.25, 0.4218], ["O", "4c", 0.2767, 0.25, 0.754], ["O", "4c", 0.4178, 0.25, 0.2849], ["O", "8d", 0.2091, 0.1096, 0.2794], ["F", "8d", 0.0323, 0.0831, 0.7326]], "relaxed_in": "r²SCAN+U (U = 1.7 eV on Mn)", "starting_structure": "a calculated one from the Materials Project"}, "values": {"conductivity_W_per_m_K": 3.1, "conductivity_by_axis_W_per_m_K": {"a": 2.7, "b": 3.2, "c": 3.5}, "isotopically_pure_conductivity_W_per_m_K": 3.2, "conductivity_in_100_nm_grains_W_per_m_K": 2.5, "conductivity_by_axis_within_one_100_nm_grain_W_per_m_K": {"a": 2.1, "b": 2.5, "c": 2.8}, "frequency_below_which_heat_is_carried_in_100_nm_grains_cm-1": {"50%": 69, "90%": 194}, "percent_of_heat_by_the_lowest_three_branches_in_100_nm_grains": 56, "lattice_thermal_diffusivity_mm2_per_s": 1.2, "isochoric_heat_capacity_MJ_per_m3_K": 2.65, "heat_carriers": {"median_free_path_nm": 23, "median_speed_km_per_s": 2.9, "median_lifetime_ps": 6.7, "percent_of_heat_capacity_that_carries_half_the_heat": 0.65}, "frequency_below_which_heat_is_carried_cm-1": {"50%": 65, "90%": 156}, "percent_of_heat_by_frequency_cm-1": {"0 to 50": 33, "50 to 100": 49, "100 to 150": 7, "150 to 200": 3, "200 to 250": 2, "250 to 300": 1, "over 300": 4}, "percent_of_heat_by_branch": {"1": 20, "2": 27, "3": 16, "4": 4, "5": 11, "6": 1, "7 to 120": 21}, "modes_that_carry_the_most_heat": [{"branch": 3, "at": "q = (0, 0, 1/7)", "equivalent_wavevectors": 2, "frequency_cm-1": 66, "speed_km_per_s": 6.4, "lifetime_ps": 10, "percent_of_heat": 5.2}, {"branch": 2, "at": "q = (0, 1/5, 1/7)", "equivalent_wavevectors": 4, "frequency_cm-1": 41, "speed_km_per_s": 3.2, "lifetime_ps": 22, "percent_of_heat": 4.6}, {"branch": 3, "at": "q = (0, 1/5, 0)", "equivalent_wavevectors": 2, "frequency_cm-1": 47, "speed_km_per_s": 6.2, "lifetime_ps": 14, "percent_of_heat": 4.5}, {"branch": 5, "at": "q = (1/3, 0, 0)", "equivalent_wavevectors": 2, "frequency_cm-1": 65, "speed_km_per_s": 5.4, "lifetime_ps": 9.1, "percent_of_heat": 3.8}, {"branch": 2, "at": "q = (1/3, 0, 1/7)", "equivalent_wavevectors": 4, "frequency_cm-1": 47, "speed_km_per_s": 3.1, "lifetime_ps": 18, "percent_of_heat": 3.6}, {"branch": 5, "at": "q = (1/3, 1/5, 0)", "equivalent_wavevectors": 4, "frequency_cm-1": 77, "speed_km_per_s": 5.4, "lifetime_ps": 5.9, "percent_of_heat": 3.6}, {"branch": 1, "at": "q = (0, 1/5, 0)", "equivalent_wavevectors": 2, "frequency_cm-1": 21, "speed_km_per_s": 3.0, "lifetime_ps": 50, "percent_of_heat": 3.6}, {"branch": 1, "at": "q = (1/3, 1/5, 1/7)", "equivalent_wavevectors": 8, "frequency_cm-1": 50, "speed_km_per_s": 3.0, "lifetime_ps": 9.8, "percent_of_heat": 3.3}], "heat_capacity_weighted_anharmonic_linewidth_percent_of_frequency": 3.1, "cubic_forces_at_classical_thermal_displacements_percent_of_harmonic": 16, "four_phonon_percent_of_heat_carrying_phonons_scattering": 8, "tunnelling_percent_of_conductivity": 17}, "ground_state": {"method": "r²SCAN+U", "program": "dft", "energy_above_hull_meV_per_atom": 0, "magnetic_order": "antiferromagnetic"}, "notes_on_the_results": {"notes": ["The conductivity would be 8% higher without four-phonon scattering, and unchanged in the relaxation-time approximation.", "Our own correction for the longest sound waves, which phono3py's mesh samples poorly, gives 16% of the conductivity.", "The grains' walls are taken to scatter every phonon. The conductivity in grains includes 0.53 W/(m K) of tunnelling, which was calculated again with the walls' scattering added to the modes' widths. The values by axis within one grain include tunnelling.", "Tunnelling isn't calculated again for the mean values without four-phonon scattering and with one isotope of each element, but is held at 0.53 W/(m K).", "By the fitted force constants, the lowest optical mode at Γ is 65 cm⁻¹, moving the atoms mostly along b, with 59% of its kinetic energy on Mn (51% on Mn2), 24% on O (17% on O3) and 12% on Si; and the lowest mode of the waves that double the cell, at q = (1/2, 0, 0), is 42 cm⁻¹, moving the atoms mostly along b, with 58% of its kinetic energy on Mn (41% on Mn2 and 16% on Mn1), 23% on O (13% on O3) and 10% on Si. A mode can be low because its atoms are heavy, so these shares needn't show which atom is held most loosely.", "A separate calculation of its harmonic spectrum, by frozen waves, found no imaginary mode at its own wavevectors."]}, "run_times": {"this_property": ["Drawing of randomly displaced supercells: 3 s on 4 vCPUs (AMD EPYC).", "r²SCAN+U single point, 40 runs (spin-polarised): from 25 s (120 atoms, 2 k-points) to 2.7 min (200 atoms, 4 k-points) on 16 vCPUs (AMD EPYC), summing to 40 min.", "PBEsol+U single point, 2 runs (40 atoms, spin-polarised): 14 s (24 k-points) and 33 s (84 k-points) on 16 vCPUs (AMD EPYC).", "PBEsol+U relaxation (40 atoms, 24 k-points, spin-polarised, 5 steps): 22 s on 16 vCPUs (AMD EPYC).", "PBEsol+U single point with band energies, 2 runs (40 atoms, 84 k-points, spin-polarised): 38 s (bands at 5 k-points) and 57 s (bands at 74 k-points) on 16 vCPUs (AMD EPYC).", "PBEsol+U DFPT permittivity and Born charges with their ground state (40 atoms, 36 k-points, 96-point k-mesh for the field's response in a reduced basis, spin-polarised): 13 min on 16 vCPUs (AMD EPYC).", "phono3py and FourPhonon, phonon Boltzmann transport with three-phonon scattering and randomly sampled four-phonon processes, after a fit of force constants to given forces (40 atoms, 105 three-phonon q-points): 7.5 min on 16 vCPUs (Intel Xeon).", "Together these used 17 vCPU-hours."]}}